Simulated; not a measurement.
{"formula": "NdZnPO", "space_group": "R-3m", "property": "large polarons", "method": {"name": "r²SCAN, by Fröhlich's model and Feynman's solution of it, from the band masses, the Born charges and the vibrations at Γ", "program": "our DFT code", "known_error": "In our tests on six simple semiconductors and halides, the electrons' coupling lay within 20% of the value that follows from measurements in five (listed by Devreese, arXiv:cond-mat/0004497) and was half of it in CuCl (whose measured phonon we took from memory), and holes, edges of d or f bands and compounds of Pb, Bi or Po weren't tested; none of those tests used our PAW files with 4f in the core."}, "notes": ["With 4f held in the core, the band edges are those of the other electrons, and the real crystal may have a 4f level between them.", "Masses are in electron masses, at the polar phonons' energy from each band edge, and α is the Fröhlich coupling. The model leaves out short-range forces, which can trap a carrier whatever its α.", "Here k is in the reciprocal vectors of the cell that is given.", "The remaining notes are on the crystal's structure and ground state.", "Nd is calculated as trivalent, with its 4f electrons held in the core, so their moment and levels are left out. Its PAW file is pslibrary's, regenerated with an added f projector that was set by agreement with VASP.", "The gap in r²SCAN is typically 20 to 30% too narrow, by our tests."], "caution": "Some of these results are doubtful; see the notes after them.", "values": {"electron_frohlich_coupling": 1.11, "electron_polaron_binding_meV": 55, "electron_polaron_mass_m_e": 0.93, "hole_frohlich_coupling": 0.935, "hole_polaron_binding_meV": 46, "hole_polaron_mass_m_e": 0.56, "mean_longitudinal_polar_phonon_meV": 48}, "structure": {"cell": {"a": 3.979, "c": 31.129}, "sites": [["Nd", "6c", 0, 0, 0.1186], ["Zn", "6c", 0, 0, 0.3039], ["P", "6c", 0, 0, 0.3853], ["O", "6c", 0, 0, 0.1949]], "relaxed_in": "r²SCAN", "starting_structure": "a calculated one from the Materials Project"}, "ground_state": {"method": "r²SCAN", "program": "our DFT code", "energy_above_hull_meV_per_atom": 0, "magnetic_order_without_4f_moments": "none"}, "repeats": [{"of": "large polarons", "report": ["Large polarons: repeated with the electronic permittivity and Born charges from finite fields in VASP with r²SCAN, and the bands from VASP, at its own edges.", "ε∞ is 7.77 and ε₀ is 18.0, and 1/ε∞ − 1/ε₀, as a mean over directions, is 0.0730. The longitudinal polar modes that screen most lie between 37 and 64 meV.", "Electrons, at a point near k = (0.31, 0.31, 0): the conductivity mass is 0.75, and α uses ⟨√m⟩² = 0.82. With a mean phonon of 48 meV, α is 1.14 and the length √(ħ/2mω) is 9.8 Å. The polaron is bound by 55.9 meV, and its mass is 0.93. By direction and band, the masses run from about 0.53 to 2.0 or more, so one mass stands for them only roughly. Another valley at the zone-boundary point k = (0, 0.5, 1), 0.07 eV further from the gap, is left out.", "Holes, at the zone-boundary point k = (0, 0, 1.5): the conductivity mass is 0.46, and α uses ⟨√m⟩² = 0.56, over 2 bands. With a mean phonon of 49 meV, α is 0.95 and the length √(ħ/2mω) is 11.8 Å. The polaron is bound by 47.1 meV, and its mass is 0.56. With the band's anisotropy, the coupling is taken to add to the mass as α = 1.10 would in a round band. By direction and band, the masses run from about 0.17 to 2.7 or more, so one mass stands for them only roughly.", "The f projector that our DFT code uses for Nd was set by agreement with VASP, so the two codes aren't wholly independent here."]}], "notes_on_the_results": {"notes": ["ε∞ is 7.84 and ε₀ is 17.9, and 1/ε∞ − 1/ε₀, as a mean over directions, is 0.0716. The longitudinal polar modes that screen most lie between 37 and 64 meV.", "Electrons, at a point near k = (0.31, 0.31, 0): the conductivity mass is 0.75, and α uses ⟨√m⟩² = 0.81. Summed over the polar modes, α is 1.11, and with a mean phonon of 48 meV the length √(ħ/2mω) is 9.8 Å. The polaron is bound by 54.8 meV, and its mass is 0.93. By direction and band, the masses run from about 0.53 to 2.0 or more, so one mass stands for them only roughly. Another valley at the zone-boundary point k = (0, 0.5, 1), 0.07 eV further from the gap, is left out.", "Holes, at the zone-boundary point k = (0, 0, 1.5): the conductivity mass is 0.46, and α uses ⟨√m⟩² = 0.56, over 2 bands. Summed over the polar modes, α is 0.94, and with a mean phonon of 49 meV the length √(ħ/2mω) is 11.8 Å. The polaron is bound by 46.2 meV, and its mass is 0.56. With the band's anisotropy, the coupling is taken to add to the polaron's mass as α = 1.08 would in a round band. By direction and band, the masses run from about 0.17 to 2.7 or more, so one mass stands for them only roughly.", "With so narrow a calculated gap, ε∞ and a light band's mass can be far off, and the polarons' values with them.", "The remaining notes are on the crystal's structure and ground state.", "Learned potentials relaxed some other structures of this formula and put them higher, and DFT didn't calculate them, so one may still be lower."]}, "run_times": {"this_property": ["Our DFT code, r²SCAN DFPT Γ-point phonons, permittivity and Born charges with their ground state (8 atoms, 98 k-points, 768-point k-mesh for the field's response in a reduced basis, 2,592-point k-mesh for the sum of the electric susceptibility): 18 min on 4 vCPUs (Intel Xeon Platinum 8488C).", "Our DFT code, r²SCAN single point with band energies, 6 runs (8 atoms, 100 k-points): from 4 s (bands at 1 k-point) to 15 s (bands at 197 k-points) on 4 vCPUs (Intel Xeon), summing to 39 s.", "Together these used 76 vCPU-minutes."]}}